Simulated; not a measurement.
{"series": "N as an interstitial at the grain boundaries of CoSi (B20)", "what_changes": "the boundary", "about": "These values are gathered from the members' own records, and the series may have further members that aren't given here. A pair of members is compared in the methods that have both. The methods disagree on it if two put it in opposite orders, each by more than any stated margin, and it's otherwise too close to tell if one is within that margin. Signs are counted likewise. A percentage is null where the mean size is within the margin. Agreement between methods doesn't show that they're right.", "quantities": [{"quantity": "segregation energy, in eV: the guest's lowest form at the boundary less its lowest in the bulk, so negative where it's bound", "methods_and_checks": ["A guest is kept to its named sort of site, in the bulk too, though it may prefer another. In our tests on 6 cases in conducting compounds, twice the area moved the lowest segregation energy by 0.03 eV on average (3% of the mean size, and at most 0.05 eV), and the change in the work of separation by 0.02 eV on average (2% of the mean size, and at most 0.03 eV). Harder searches on other potentials found a form over 0.05 eV lower, in the bulk or at the boundary, in 1 of 20 random cases, and on the faces in 1 of 20. The wider cells were of NiAl, RuAl and TiN, the searches were in those, ZrN and TaN, and neither had a silicide or an antisite. An added guest in a conducting compound has many forms. Too few measurements could be compared to pass or fail our segregation energies in conducting compounds. Against the only one, a loosely measured free energy in NiAl, r²SCAN bound the guest too strongly, by 438% of the measured size."], "members": [{"member": "(110) twin boundary"}, {"member": "Σ5 (210) twin boundary"}, {"member": "Σ3 (112) twin boundary"}, {"member": "Σ3 (111) twin boundary"}]}, {"quantity": "change in the ideal work of separation, in eV for each guest, when the boundary is parted into two free faces, with the guest in its lowest form on or just under either face", "methods_and_checks": ["A guest is kept to its named sort of site, in the bulk too, though it may prefer another. In our tests on 6 cases in conducting compounds, twice the area moved the lowest segregation energy by 0.03 eV on average (3% of the mean size, and at most 0.05 eV), and the change in the work of separation by 0.02 eV on average (2% of the mean size, and at most 0.03 eV). Harder searches on other potentials found a form over 0.05 eV lower, in the bulk or at the boundary, in 1 of 20 random cases, and on the faces in 1 of 20. The wider cells were of NiAl, RuAl and TiN, the searches were in those, ZrN and TaN, and neither had a silicide or an antisite. An added guest in a conducting compound has many forms. Too few measurements could be compared to pass or fail our changes to cohesion in conducting compounds. r²SCAN had the right sign for 0 of 2 guests that mechanical tests find to strengthen NiAl's boundaries, or for 2 of 2 with the guest left where the cut finds it. No other compound was checked."], "members": [{"member": "(110) twin boundary"}, {"member": "Σ5 (210) twin boundary"}, {"member": "Σ3 (112) twin boundary"}, {"member": "Σ3 (111) twin boundary"}]}]}